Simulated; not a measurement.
{"formula": "ZrAg4", "space_group": "I4/m", "property": "Bader charges", "method": {"name": "r²SCAN, with Bader's analysis of the density", "program": "our DFT code", "known_error": "In our tests on over 100 crystals, our DFT code's and VASP's mean charges of an element differed by 0.01 e in the median, and by about 0.3 e at most, in perchlorates, where our DFT code's match a calculation with all the electrons."}, "notes": ["A Bader charge is not an oxidation state: in a salt it's usually smaller, and in an alloy it also counts how the atoms share the space.", "Our own script averages the atoms' charges, and gives any maximum of the density on a bond between two like atoms of a non-metal or metalloid to those atoms.", "Electrons between the atoms, as in an electride, count as an atom's unless the density has a maximum there."], "caution": "The crystal's structure or ground state is in some doubt; see the notes after the results.", "values": {"mean_charges_e": {"Zr": 1.59, "Ag": -0.4}, "mean_basin_volumes_Å3": {"Zr": 14.6, "Ag": 18.8}}, "structure": {"cell": {"a": 6.614, "c": 4.106}, "sites": [["Zr", "2a", 0, 0, 0], ["Ag", "8h", 0.2, 0.3987, 0]], "relaxed_in": "r²SCAN", "starting_structure": "a calculated one from the Alexandria database"}, "ground_state": {"method": "r²SCAN", "program": "our DFT code", "energy_above_hull_meV_per_atom": 28, "magnetic_order": "none"}, "notes_on_the_results": {"notes": ["The remaining notes are on the crystal's structure and ground state.", "Another structure of this formula, one built by analogy with a form of ZrAu₄, in space group Pnma, lies 14 meV per atom below the crystal."]}, "run_times": {"this_property": ["Our DFT code, r²SCAN single point with Bader charges (5 atoms, 1,215 k-points): 13 s on 4 vCPUs (AMD EPYC)."]}}